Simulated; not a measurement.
{"formula": "Ni3InAl2", "space_group": "P4/mmm", "property": "barrier to an atom's migration", "of": {"atom": "In", "mechanism": "vacancy", "path": "the easiest"}, "method": {"name": "r²SCAN in a supercell, on paths from nudged elastic bands in the learned potential PET-MAD", "program": "The DFT code, with UPET 0.3.1 and ASE 3.30 for the paths", "known_error": "For vacancies in eight pure metals in our tests, plain r²SCAN missed measured barriers by 0.12 eV on average."}, "notes": ["The barrier is the least energy, above the lowest form of one isolated vacancy, at which the hops that were found join into an endless path. The energy to make the vacancy, its binding to other defects, and zero-point motion are left out.", "The supercell has 54 atoms and repeats every 8.8 Å, with the crystal's lattice held. The vacancy is neutral, since the crystal is a metal.", "For the vacancy and the saddle, DFT's energy is that of a structure which the potential relaxed and DFT didn't, since DFT's forces on it were already small. Only hops between In's own sites were tried, though in an alloy a path through another element's may be lower.", "Within one search, any second potential only recalculates the energies, with no atom moved, and its figures aren't given here.", "The search follows a limited number of forms and hops, and can miss a lower path.", "Fixed settings of the search for hops, unless a run says otherwise: BFGS relaxes the defect's forms to 0.015 eV/Å or for 150 steps, whichever comes first. Each hop is first relaxed halfway along, in up to 5 of the roomiest ways past the atoms in between. Only hops that may bear on a barrier, and a few more, get a band, by one of those ways. Another way gets one only if its middle lies below that band's top, so a lower way can be missed. A band starts with 5 to 9 images between its ends, and has springs of 1 eV/Å² and the improved tangent. FIRE moves it to 0.3 eV/Å or for 25 steps, and then, with its top image climbing and looser limits for the others, to 0.04 eV/Å or for 80 steps. A band that passes a resting place is split there. A top image that hasn't settled is then moved on its own, by BFGS. A hop is given up if its ends relax to other places, if over 0.12 eV/Å is left on its top image, or if an atom jumps over 2.2 Å between images. In a larger cell BFGS relaxes each form and saddle to 0.01 eV/Å or for 110 steps, with a saddle kept from moving along its unstable mode, or along its band if none is found. It counts as lost there if its fastest atom's distance to one of its 4 nearest neighbours changes by over 0.3 Å. Any band still running 120 minutes into the search is stopped, and so is any relaxation at 180 minutes.", "Fixed settings of the denser bands in PET-MAD: up to 12 hops that still have no saddle, and may decide the easiest path or the barrier that was asked for, get such bands from two starts, and keep the lower. Those have 7 to 35 images between their ends, whatever number the run has set, and springs of 5 eV/Å². FIRE moves them whole for up to 250 steps, and only then do their top images climb, by BFGS. They are given up 220 minutes into the search, and in this potential the search's other two limits on time are 180 minutes longer than usual.", "Fixed settings of DFT's correction of a hop: it takes up to 10 quasi-Newton steps, which start from the potential's force constants and move no atom over 0.2 Å. They end once the next is predicted to change the energy by under 0.02 eV, or 0.06 after the last that is allowed, and that change is added. A saddle whose first forces reach 0.15 eV/Å (rms) is also tested by a step off it, if any step is left."], "caution": "Some of these results are doubtful; see the notes after them.", "structure": {"cell": {"a": 2.927, "c": 9.004}, "sites": [["Ni", "1a", 0, 0, 0], ["Ni", "2g", 0, 0, 0.3017], ["In", "1d", 0.5, 0.5, 0.5], ["Al", "2h", 0.5, 0.5, 0.1558]], "relaxed_in": "r²SCAN", "starting_structure": "a calculated one from the Alexandria database"}, "values": {"barrier_eV": 0.44, "path_crosses_the_crystal": "in the ab plane", "hops_calculated_in_DFT": [{"between": "two In sites", "length_Å": 2.93, "direction": "along a", "saddle_above_the_lowest_form_eV": 0.44}], "neighbours_of_the_moving_atom": {"at_the_limiting_saddle": "4 Ni at 2.48 Å and 4 In at 3.18 Å", "nearest_other_atom_there": "Al at 3.40 Å", "nearest_Ni_there_had_they_not_moved": "2.31 Å", "nearest_Ni_when_it_is_on_its_lattice_site": "8 at 2.73 Å"}, "by_the_learned_potential_alone": {"barrier_without_size_correction_eV": null, "energies_along_the_limiting_hop_without_size_correction_eV": [0.0, 0.2, 0.45, 0.52, 0.45, 0.2, 0.0], "limiting_hop_bows_by_Å": 0.0}}, "ground_state": {"method": "r²SCAN", "program": "dft", "energy_above_hull_meV_per_atom": 39, "magnetic_order": "none"}, "notes_on_the_results": {"notes": ["The potential's own figures and the neighbours at the saddle come from structures that the learned potential PET-MAD relaxed and DFT didn't. The potential was trained on r²SCAN.", "The barrier isn't corrected for the strain between the defect and its periodic copies, which is often worth 0.1 eV. The potential's correction, from a cell of 216 atoms (15.3 Å), wasn't applied, since its energies shift there against each other by up to 0.19 eV, which is more than strain would explain, so the cell's size may matter more than usual. With the larger cell's energies, the potential's own barrier would go from 0.52 to 0.33 eV. No elastic band was run there, and its forms and saddles were only relaxed again, so one of them may have turned into another.", "On the potential's vacancy and saddle, r²SCAN found forces of 0.05 eV/Å (rms), for which the change from relaxing, under 0.02 eV, was only estimated.", "Of 2 candidate hops, the potential has a finished band for 1. Those with no finished band include one of 4.14 Å along ⟨110⟩, whose roughly relaxed middle lies at 4.93 eV.", "No barrier is given for all three directions, since In's sites don't join up in all three directions by hops of up to 6.3 Å, the longest that the search follows.", "The potential's own barrier has no value, since the top of a hop that may decide the barrier changes from 0.52 to 0.33 eV between supercells of 54 and 216 atoms. Taken as they stand, its energies give 0.52 eV in this supercell."]}, "run_times": {"this_property": ["The learned potential PET-MAD, relaxations and nudged elastic bands for a vacancy's hops, then single points of the smaller cell in PET-OMat (53 atoms, at least 1 path, minima and saddles relaxed again with 215 atoms): 73 s on 16 vCPUs (AMD EPYC).", "The learned potential PET-MAD, finite-difference Hessian to precondition DFT's steps, 2 runs (53 atoms): 43 s each on 4 vCPUs (AMD EPYC).", "r²SCAN single point, 2 runs (53 atoms, 5×5×5 k-mesh): 20 to 34 s each on 16 vCPUs (AMD EPYC).", "Together these used 40 vCPU-minutes."]}}